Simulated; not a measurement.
{"formula": "Li8CeS6", "space_group": "R-3", "property": "orbital make-up of the electronic states", "method": {"name": "r²SCAN, with Löwdin's projections of the states", "program": "our DFT code", "known_error": "In our tests on 61 crystals, our DFT code and VASP agreed within 0.05 eV on a centre and 1 point on a share nine times in ten, but another choice of orbitals often changes a share by 10 to 60% of itself, and typically moves a centre by 0.1 eV, or by 0.3 for an early metal's d and 0.7 for a metal's p."}, "notes": ["Our DFT code projects the states on free atoms' orbitals, made orthogonal by Löwdin's method, and our own script averages over energy, so counts and shares are approximate.", "A shell's centre is the mean energy of the middle 80% of its filled states, over all its element's atoms, and its marks are the means around their 10% and 90% points. Its count includes its share of the bonds, so a formally empty shell has one too.", "Energies are from the valence-band top, and states are counted down to −12 eV, or −17 for Ce 5d and S 3p. A shell may have gaps between its marks, so its centre is a mean and needn't be a level. Weight in a distant band can pull a mark far out, and the centre too.", "The shares of the highest filled and the lowest empty state are means over any states that are degenerate with them. Those within 0.3 eV can differ, since a flatter band nearby can outweigh that state.", "The rest of the states lies in shells that aren't named, such as most elements' outer s, or in no orbital, as between the atoms. Most metals' empty p shells aren't projected on, so their neighbours' counts and shares take in part of that weight.", "The d shell of Ce is wide enough to take in part of the neighbours' states, so its weight in the filled states can be too high.", "These states are calculated without spin–orbit coupling, which would split Ce 4f.", "The remaining notes are on the crystal's structure and ground state.", "r²SCAN leaves the 4f electron of trivalent Ce at the Fermi level, which can make an insulator a metal. A partly filled 4f shell has several states in r²SCAN, and a calculation can end in one that is up to 0.1 eV per atom above the lowest.", "The gap in r²SCAN is typically 20 to 30% too narrow, by our tests."], "caution": "The crystal's structure or ground state is in some doubt; see the notes after the results.", "structure": {"cell": {"a": 6.846, "c": 19.334}, "sites": [["Li", "6c", 0, 0, 0.3376], ["Li", "18f", 0.0079, 0.351, 0.8769], ["Ce", "3a", 0, 0, 0], ["S", "18f", 0.0052, 0.3268, 0.0817]], "relaxed_in": "r²SCAN", "starting_structure": "a calculated one from the Alexandria database"}, "values": {"filled_shells": {"Ce 5d": {"electrons_per_atom": 2.2, "centre_eV": null, "lower_mark_eV": null, "upper_mark_eV": -1.0}, "Ce 4f": {"electrons_per_atom": 1.0, "centre_eV": -0.55, "lower_mark_eV": -1.4, "upper_mark_eV": -0.1}, "S 3p": {"electrons_per_atom": 5.1, "centre_eV": -1.17, "lower_mark_eV": -2.3, "upper_mark_eV": -0.2}}, "shares_within_0.3_eV_of_the_valence_band_top_percent": {"S 3p": 91, "Ce 4f": 6, "Ce 5d": 1, "the rest": 2}, "shares_within_0.3_eV_of_the_conduction_band_bottom_percent": {"Ce 4f": 96, "S 3p": 3, "the rest": 1}, "shares_of_the_highest_filled_state_percent": {"S 3p": 82, "Ce 4f": 16, "the rest": 1}, "shares_of_the_lowest_empty_state_percent": {"Ce 4f": 100}}, "ground_state": {"method": "r²SCAN", "program": "our DFT code", "energy_above_hull_meV_per_atom": 9, "magnetic_order": "none"}, "notes_on_the_results": {"notes": ["Part of Ce 5d lies far down, among the s bands, which pull its lower mark down to −11.0 eV, and can pull its centre too, which comes out at −3.01 eV, so neither is given as a value.", "The remaining notes are on the crystal's structure and ground state.", "Its Ce comes out tetravalent, with no moment, which is doubtful in a compound without N, O, F or Cl: in our tests Ce was trivalent in all 30 such compounds that had a gap and a measured structure, though most of their formulas ask for that. So the real crystal, if it exists, may have moments on Ce, and then a narrower gap or none, whatever the method's usual error."]}, "run_times": {"this_property": ["Our DFT code, r²SCAN single point with density of states (15 atoms, 5×5×5 k-mesh, 10×10×10 k-mesh for the density of states): 11 s on 16 vCPUs (AMD EPYC)."]}}